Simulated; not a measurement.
{"formula": "Ta2CS2", "space_group": "P-3m1", "property": "thermal expansion", "method": {"name": "the quasi-harmonic approximation to first order (Grüneisen's relation), by finite displacements in r²SCAN+rVV10", "program": "The DFT code for the forces and stresses, with our own scripts for the phonons and their sums", "known_error": "In our test of r²SCAN+rVV10 on four simple layered crystals, none of them a halide, a metal or a magnet, the mean coefficient was up to 15% from the measured one, and an axis's up to a third."}, "notes": ["The phonons are frozen waves at the 8 distinct wavevectors of a superlattice 13.1 Å across, in supercells of up to 20 atoms, with the crystal pulled and pushed by up to 0.8%. The modes that bend and part the layers lie in a small part of the zone, so our own scripts interpolate the force constants to a dense mesh, leaving out the long-range field of any polar mode.", "The modes and the stiffness are kept as at 0 K, so above 300 K a real crystal's coefficient usually rises further than these do.", "The full quasi-harmonic approximation, which lets the crystal soften as it swells, is no surer than the first order. Here the full approximation takes each frequency as a straight line in the strain. In our test on seven cubic crystals, a fifth to a third of its rise over the first-order value came from that simplification.", "The listed modes are at the volume of 0 K, and their Grüneisen parameters are for pressure from all sides. A single mode's is less sure than a group's, above all at a low frequency.", "In a metal the axes are much less sure than their mean.", "Left out are defects, melting and other changes of phase, and any anharmonicity beyond the modes' shift with strain.", "A mean coefficient is over the directions, and at one temperature unless a range is named. The bulk moduli are Reuss's bound. Those at 0 and 300 K are the static lattice's at those temperatures' volumes, so they have only the softening that comes from swelling. The modes are grouped by frequency, and their Grüneisen parameters are weighted by heat capacity. Those, the thermal pressures and any compliances are at the volume of 0 K with zero-point motion, and the mean coefficient is the thermal pressure over three times the modulus there.", "Wavevectors q are in the reciprocal axes of the conventional cell.", "The values leave out spin–orbit coupling."], "structure": {"cell": {"a": 3.275, "c": 8.623}, "sites": [["Ta", "2d", "1/3", "2/3", 0.1369], ["C", "1a", 0, 0, 0], ["S", "2d", "1/3", "2/3", 0.6769]], "relaxed_in": "r²SCAN+rVV10", "starting_structure": "a calculated one from the Materials Project"}, "values": {"mean_linear_expansion_at_300_K_1e-6_per_K": 7.3, "expansion_by_axis_at_300_K_1e-6_per_K": {"a": 7.0, "b": 7.0, "c": 7.7}, "thermal_pressure_by_axis_at_300_K_MPa_per_K": {"a": 2.6, "b": 2.6, "c": 0.73}, "compliances_at_0_K_per_TPa": {"S11 + S12": 2.84, "S13": -0.68, "S33": 15.5}, "mean_linear_expansion_by_temperature_1e-6_per_K": {"100 K": 4.2, "200 K": 6.3, "300 K": 7.3, "400 K": 7.7, "500 K": 8.0, "700 K": 8.2, "1000 K": 8.3, "1300 K": 8.4}, "mean_linear_expansion_from_300_to_1000_K_1e-6_per_K": 8.1, "fully_quasi_harmonic_expansion_at_300_K_1e-6_per_K": 7.6, "mean_gruneisen_parameter_at_300_K": 0.55, "mean_frequency_by_third_of_the_modes_cm-1": {"lowest": 117, "middle": 267, "highest": 506}, "gruneisen_parameter_by_third_of_the_modes": {"lowest": 0.8, "middle": 0.4, "highest": 0.5}, "part_of_mean_expansion_by_third_of_the_modes_1e-6_per_K": {"lowest": 3.8, "middle": 1.9, "highest": 1.5}, "thermal_pressure_at_300_K_MPa_per_K": 1.2, "zero_point_swelling_percent_of_volume": 0.46, "volume_at_300_K_Å3_per_atom": 16.16, "density_at_300_K_g_per_cm3": 9.0, "static_bulk_modulus_GPa": 57, "bulk_modulus_at_0_K_GPa": 54, "bulk_modulus_at_300_K_GPa": 52, "heat_capacity_at_constant_pressure_at_300_K_J_per_K_mol_atoms": 20.8, "specific_heat_at_300_K_J_per_g_K": 0.237, "electrons_part_of_heat_capacity_J_per_K_mol_atoms": 0.2, "calculated_wavevectors": [{"at": "Γ", "modes_as_cm-1_and_gruneisen_parameter": [[111, 0.7], [111, 0.7], [184, 0.65], [239, 0.51], [239, 0.51], [251, 0.36], [251, 0.36], [373, 0.28], [392, 0.61], [596, 0.29], [596, 0.49], [596, 0.49]]}, {"at": "A", "modes_as_cm-1_and_gruneisen_parameter": [[17, 8.6], [17, 8.6], [34, 11.0], [110, 0.6], [110, 0.6], [179, 0.22], [237, 0.43], [237, 0.43], [252, 0.43], [252, 0.43], [380, 0.58], [382, 0.29], [595, 0.31], [595, 0.49], [595, 0.49]]}, {"at": "q = (1/4, 0, 0)", "modes_as_cm-1_and_gruneisen_parameter": [[80, 0.8], [86, 0.5], [124, 0.5], [126, 0.6], [147, 0.3], [171, 0.48], [261, 0.47], [270, 0.34], [295, 0.46], [299, 0.39], [363, 0.33], [367, 0.61], [585, 0.33], [622, 0.43], [622, 0.5]]}, {"at": "q = (1/4, 0, 1/2)", "modes_as_cm-1_and_gruneisen_parameter": [[80, 1.0], [87, 0.7], [123, 0.4], [124, 0.4], [150, 0.5], [170, 0.4], [260, 0.36], [271, 0.43], [294, 0.39], [300, 0.47], [360, 0.33], [370, 0.62], [586, 0.33], [619, 0.48], [622, 0.43]]}, {"at": "M", "modes_as_cm-1_and_gruneisen_parameter": [[101, 0.8], [102, 0.8], [142, 0.4], [144, 0.7], [145, 0.3], [151, 0.5], [271, 0.31], [284, 0.46], [335, 0.41], [337, 0.34], [352, 0.61], [354, 0.56], [593, 0.32], [610, 0.48], [629, 0.45]]}, {"at": "L", "modes_as_cm-1_and_gruneisen_parameter": [[102, 0.9], [105, 0.7], [144, 0.4], [145, 0.3], [146, 0.7], [149, 0.5], [274, 0.48], [281, 0.32], [334, 0.38], [339, 0.38], [350, 0.53], [355, 0.61], [592, 0.32], [613, 0.48], [631, 0.45]]}, {"at": "q = (1/4, 1/4, 0)", "modes_as_cm-1_and_gruneisen_parameter": [[103, 0.9], [119, 0.8], [126, 0.5], [130, 0.9], [150, 0.4], [157, 0.4], [293, 0.46], [293, 0.35], [320, 0.41], [321, 0.43], [348, 0.42], [350, 0.66], [590, 0.34], [598, 0.48], [612, 0.48]]}, {"at": "q = (1/4, 1/4, 1/2)", "modes_as_cm-1_and_gruneisen_parameter": [[104, 0.9], [118, 0.7], [125, 0.4], [129, 0.8], [149, 0.4], [158, 0.4], [292, 0.37], [295, 0.46], [320, 0.39], [321, 0.46], [346, 0.43], [352, 0.63], [590, 0.34], [598, 0.48], [613, 0.48]]}]}, "ground_state": {"method": "r²SCAN+rVV10", "program": "dft", "energy_above_hull_meV_per_atom": 14, "magnetic_order": "none"}, "notes_on_the_results": {"notes": ["As a check, a set that samples the zone more coarsely (the 6 distinct wavevectors of a superlattice 9.8 Å across, in supercells of up to 30 atoms) gives a mean coefficient of 7.9 × 10⁻⁶/K and a mean Grüneisen parameter of 0.61, both at 300 K. Along an axis the two sets' coefficients differ by up to 1.0 × 10⁻⁶/K.", "In the coarser set of wavevectors, the Grüneisen parameters of the groups of modes differ by up to 0.14, and their mean frequencies by up to 2%.", "No mode at these wavevectors has a negative Grüneisen parameter.", "In DFT the crystal has no imaginary mode at the wavevectors that were calculated for these numbers, at the volume that it has at rest. The electrons are smeared by 0.25 eV, which can hide an instability that comes from states near the Fermi level. The crystal is stable throughout the zone in the learned potentials PET-OMAD and PET-MAD, on structures that the potentials relaxed and DFT didn't.", "A separate calculation of its harmonic spectrum, by frozen waves, found no imaginary mode at its own wavevectors.", "The remaining notes are on the crystal's structure and ground state.", "The crystal lies 14 meV per atom above another structure of this formula, one from our own calculations in space group P3m1."]}, "run_times": {"this_property": ["The learned potential PET-OMAD, relaxation, and quasi-harmonic phonons in supercells (5-atom unit cell): 54 s on 4 vCPUs (AMD EPYC).", "The learned potential PET-MAD, relaxation, and quasi-harmonic phonons in supercells (5-atom unit cell): 82 s on 4 vCPUs (AMD EPYC).", "The learned potential PET-OMat, relaxation (5 atoms): 13 s on 4 vCPUs (AMD EPYC).", "r²SCAN+rVV10 single point, 38 runs (5 atoms): from 11 s (1,125 k-points, 526 eV cutoff) to 19 s (360 k-points, 528 eV cutoff) on 4 vCPUs (AMD EPYC), summing to 9.9 min.", "r²SCAN+rVV10 single point, 216 runs: from 7 s (10 atoms, 200 k-points) to 39 s (30 atoms, 60 k-points, 528 eV cutoff) on 16 vCPUs (AMD EPYC), summing to 60 min.", "Together these used 17 vCPU-hours."]}}